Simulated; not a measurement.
{"property": "adsorption energy", "adsorbate": "COS", "adsorbate_name": "carbonyl sulfide", "adsorbate_formula": "COS", "surface": "bare monoclinic ZrO₂(-111)", "series": ["Adsorption of COS on bare oxides, changing the oxide"], "definition": "The energy of the slab with one adsorbate, less those of the relaxed clean slab and the free adsorbate, so that a negative one means binding. It has no zero-point, thermal or spin–orbit term.", "method": "Plane-wave PAW DFT in our DFT code, with a dipole correction and Gaussian smearing of 0.01 eV, extrapolated to none. r²SCAN+rVV10 relaxed the slabs at a cutoff of 570 eV with the Γ point. rev-vdW-DF2, RPBE-D3, HSE06-D3 and ωB97M-V are self-consistent single points on those structures, at 510 eV (570 for ωB97M-V). D3 is the dftd3 library's, with zero damping for RPBE and Becke–Johnson damping for HSE06. VASP 6.6.1 repeated the main single points at 600 eV, from two starts of the spins and with a free moment. The free adsorbate is in a box, at Γ. Our DFT code's cutoffs are the middle of a smooth edge, and its single points have its search for lower electronic states. The slab's runs have no spin, and that with the adsorbate was tested for a magnetic state.", "slab": "The slab was cut from the bulk crystal, with 3 trilayers, of which the lowest is held. Its back is bare and relaxed. Its cell has 72 O and 36 Zr, and one adsorbate on one side, which is 0.75 per nm².", "search": "The learned potential PET-MAD with D3 proposed poses from 80 starts and 24 further moves. DFT took a few steps in 10 trials, and went on to relax 3. The search was for the whole molecule, and didn't look for its reactions, whose products may lie much lower. Starts were put in contact, so a barrier may lie between the gas and a structure here.", "known_errors": "Against 25 measured energies of small molecules on bare MgO, TiO₂ and ZnO, r²SCAN+rVV10 passed our check. It missed them by 0.12 eV on average (20% of their mean), always binding too strongly, and changes between like cases by 0.08 eV (23%). The other methods' errors in the energies were 9% in rev-vdW-DF2, 17% in RPBE-D3, 24% in HSE06-D3 and 19% in ωB97M-V. None of those adsorbates had S, so this case counts as unchecked. In 76 adsorptions of molecules on silicon and, less often, its oxide and nitride, mostly weak ones, the mean differences from our values corrected to CCSD(T) were 8% (0.05 eV) for r²SCAN+rVV10, 10% for rev-vdW-DF2, 12% for ωB97M-V, 15% for RPBE-D3 and 17% for HSE06-D3. In 70 random cases, two searches that were at least as thorough as this one differed by over 0.05 eV in five (by up to 1.2 eV, or about 50%), and in a sixth only one of them found a minimum with the molecule whole. So a lower structure is missed in a few per cent or more. In 25 cases, 1.3 to 2 times the area moved the energy by 0.02 eV on average (1%), and 0.19 at most. In 27 cases on nine crystalline faces, a slab half as thick again moved it by 0.01 eV on average (1%) and 0.08 at most, but on rutile TiO₂(110) the thickness moved it by up to 0.3 eV (12%).", "adsorption_energy_eV": {"r²SCAN+rVV10": -1.41, "rev-vdW-DF2": -1.12, "RPBE-D3": -0.63, "HSE06-D3": -1.58, "ωB97M-V": -1.52, "r²SCAN+rVV10 in VASP": -1.41}, "agreement": "The 5 functionals agree on the sign. They span 0.95 eV, or 67% of r²SCAN+rVV10's value.", "log10_of_the_desorption_rate_per_s": {"about": "Only an estimate, which takes the binding energy for the barrier. Its prefactor of 1e16 per second is assumed, and could be off by two or three powers of ten. Each 0.1 eV of error in the energy is about another, and r²SCAN+rVV10 mostly binds too strongly, so the true rate is probably higher, and may lie outside the range. A reaction may come first.", "150 °C": {"r²SCAN+rVV10": -1, "range_over_the_functionals": [-3, 8]}, "300 °C": {"r²SCAN+rVV10": 4, "range_over_the_functionals": [2, 10]}}, "in_r²SCAN+rVV10": {"geometry": {"about": "A bond here is a distance within 0.4 Å of the sum of two covalent radii, or 0.3 Å with H.", "binding": "Its O is bonded to 1 Zr of the surface; its C is bonded to 1 O and 1 Zr of the surface; its S is bonded to 1 Zr of the surface.", "bonds_to_the_surface": {"adsorbate O (which had bonds to 1 C) to surface Zr (which had bonds to 6 O)": {"ang": [2.23], "bond_index_ICOBI": [0.43]}, "adsorbate C (which had bonds to 1 O and 1 S) to surface O (which had bonds to 2 Zr)": {"ang": [1.32], "bond_index_ICOBI": [1.13]}, "adsorbate S (which had bonds to 1 C) to surface Zr (which had bonds to 6 O)": {"ang": [2.73], "bond_index_ICOBI": [0.52]}, "adsorbate C (which had bonds to 1 O and 1 S) to surface Zr (which had bonds to 6 O)": {"ang": [2.69], "bond_index_ICOBI": [0.06]}}, "height_of_its_lowest_O_over_the_outermost_O_ang": 0.64, "its_most_changed_bonds_free_and_adsorbed_ang": {"S–C": [[1.557, 1.71]], "C–O": [[1.158, 1.262]]}, "angles_free_and_adsorbed_deg": {"at its bonded C": [[180.0], [126.0]]}, "largest_move_in_the_slab_but_for_H_ang": {"O": 0.46}, "shortest_distance_to_its_periodic_images_ang": 9.61}, "parts_of_the_energy_eV": {"straining_the_slab": 1.88, "straining_the_adsorbate": 2.44, "joining_the_two_in_those_shapes": -5.73}, "rVV10's_term_within_the_whole_eV": -0.32, "bader_charges_e": {"net_on_the_adsorbate's_atoms": -0.13, "at_its_closest_bonds_before_and_after": {"adsorbate O (which had bonds to 1 C)": [-1.13, -1.27], "surface O (which had bonds to 2 Zr)": [-1.21, -1.28], "adsorbate S (which had bonds to 1 C)": [0.56, -0.17], "adsorbate C (which had bonds to 1 O and 1 S)": [0.57, 1.31]}}, "dipole_of_the_free_adsorbate_debye": 0.8, "shift_of_the_vacuum_level_on_adsorption_eV": 0.44, "vibrations": {"about": "Harmonic and unscaled. The slab is fixed but for atoms bonded to the adsorbate (unless 6.5 or more times as heavy as their partner), so some modes are partly the slab's. The zero-point change is with all of it fixed. The adsorbed list has only modes with over 12% of their kinetic energy on the adsorbate. Modes against the surface are rough, and those under 100 cm⁻¹ aren't listed.", "free_per_cm": [2116, 891, 528, 527], "adsorbed_per_cm": [1441, 1186, 849, 716, 584, 514, 333, 308, 249, 233, 219, 187, 160, 144, 112], "change_of_zero_point_energy_on_adsorption_eV": 0.07}, "other_relaxed_structures": [{"binding": "Its O is bonded to 1 Zr of the surface; its C is bonded to 1 O and 1 Zr of the surface; its S is bonded to 1 Zr of the surface.", "closest_bonds": ["adsorbate O (which had bonds to 1 C) to surface Zr (which had bonds to 6 O), 2.27 Å", "adsorbate C (which had bonds to 1 O and 1 S) to surface O (which had bonds to 2 Zr), 1.32 Å"], "energy_from_the_same_zero_eV": -1.36}, {"binding": "Its O is bonded to 1 Zr of the surface; its C is bonded to 1 O of the surface; its S is bonded to 2 Zr of the surface.", "closest_bonds": ["adsorbate O (which had bonds to 1 C) to surface Zr (which had bonds to 6 O), 2.33 Å", "adsorbate C (which had bonds to 1 O and 1 S) to surface O (which had bonds to 3 Zr), 1.34 Å"], "energy_from_the_same_zero_eV": -1.24}], "structure": {"about": "In Å, from the slab's nearest atom, with z along the outward normal.", "cell_ang": [[11.97, 0.0, 0.0], [-4.981, 11.115, 0.0], [0.0, 0.0, 26.0]], "adsorbate": ["O 1.11 1.85 0.60", "C 0.11 1.10 0.73", "S -1.31 1.46 1.61"], "nearest_atoms_of_the_slab": ["O 0.00 0.00 0.00", "Zr 1.40 2.87 -1.37", "O -0.65 2.31 -1.41", "Zr -1.96 0.77 -0.95", "O 3.43 2.50 -0.72", "O 1.85 0.89 -2.04", "O -3.01 2.66 -0.57", "Zr 0.93 -1.08 -1.65", "O 0.27 4.66 -1.05", "O 2.71 -1.12 -0.54", "Zr 3.91 0.47 -1.22", "O -0.90 -0.25 -2.46", "O -3.02 -1.17 -0.59"]}}, "orbital_levels_from_the_vacuum_eV": {"about": "A thin slab's edges differ from a thick crystal's, and may be those of either face. An empty level within 1.2 eV of the vacuum is left out.", "r²SCAN+rVV10": {"clean_slab_over_the_whole_zone": {"highest_filled": -6.85, "lowest_empty": -2.74}, "free_adsorbate": {"highest_filled": -7.72, "lowest_empty": -1.66}, "with_the_adsorbate_on_the_mesh": {"highest_filled": -6.31, "lowest_empty": -3.15, "shares_of_those_on_the_adsorbate": [0.84, 0.01]}}, "HSE06": {"clean_slab_over_the_whole_zone": {"highest_filled": -7.54, "lowest_empty": -2.34}, "free_adsorbate": {"highest_filled": -8.29, "lowest_empty": -1.34}, "with_the_adsorbate_on_the_mesh": {"highest_filled": -6.85, "lowest_empty": -2.76, "shares_of_those_on_the_adsorbate": [0.86, 0.01]}}}, "runs_below": "They are those on the slab with its adsorbate, and any that ran out of memory. The references' had like inputs, and are left out with their warnings. The first steps were stopped after six on purpose, which our DFT code can call a failure.", "run_times": ["search for poses with the learned potential PET-MAD-S 1.6.0 and D3 (111 atoms): 982 s on 16 vCPUs (AMD EPYC).", "r²SCAN+rVV10 first steps from several poses in our DFT code, 3 runs (111 atoms): 176 to 500 s each on 8 vCPUs (AMD EPYC, Intel Xeon).", "r²SCAN+rVV10 forces at displaced structures, for vibrations, in our DFT code (111 atoms): 1,429 s on 8 vCPUs (AMD EPYC).", "r²SCAN+rVV10 single point in our DFT code, 3 runs (111 atoms): 244 to 617 s each on 8 vCPUs (AMD EPYC, Intel Xeon).", "rev-vdW-DF2 and RPBE single points in our DFT code (111 atoms): 40 s on 8 vCPUs (AMD EPYC).", "HSE06 single point in our DFT code (111 atoms): 893 s on 8 vCPUs (Intel Xeon).", "ωB97M-V single point in our DFT code (111 atoms): 3,071 s on 8 vCPUs (Intel Xeon)."]}